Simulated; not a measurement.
{"formula": "Co2NiRh3", "space_group": "Cmmm", "property": "relaxed structure and formation energy", "method": {"name": "r²SCAN", "program": "dft", "known_error": "On magnetic metals in our tests, it missed measured formation enthalpies by 0.08 eV per atom and volumes by 2% on average. Its competing phases and elements may have used any of our builds. Put on one zero, their energies agreed within 0.13 meV per atom in nine of ten, but about one magnetic run in fifty ended in another state."}, "notes": ["A learned potential took the relaxation's first steps, and DFT finished it. No distortion of lower symmetry was looked for, except any that an order of spins or orbitals brings, so the crystal may be unstable against one.", "The hull is built from a list of measured and predicted phases of these elements, in the same method. Most of those were relaxed by a learned potential and then loosely by DFT, which in a few left the potential's cell as it was.", "In our tests the cohesive energies of 22 transition metals missed by 0.4 eV per atom on average, and a compound carries its elements' errors in proportion.", "The states at the Fermi level are averaged over about 0.1 eV.", "A label such as Co1 counts that element's sites, in the structure's order.", "The formation energy is relative to ferromagnetic fcc Co (lower in r²SCAN than its usual form), ferromagnetic fcc Ni and fcc Rh.", "Our list of phases has no other structure of this formula, so none was compared.", "r²SCAN puts the magnetic metals Cr, Fe and Co too low in energy beside many of their compounds, so one that has been made can seem unstable, most of all where that element is among its competing phases. In our tests, the formation energies of CoSb, Co₂P, Zr₂Co, HfCo₂, FeGe, FeSi and Cr₃Si lay about 0.1 to 0.2 eV per atom above measured ones, but those of Pt's alloys with Cr or Fe (CrPt₃, FePt, FePt₃ and Fe₃Pt) lay about as far below.", "The calculation leaves out spin–orbit coupling, which is strong on Rh, and can change or remove the moments, and with them the order and any gap.", "r²SCAN can give a metal moments that are too large, or that the real one lacks, and can choose the wrong order."], "values": {"formation_energy_eV_per_atom": 0.024, "energy_above_hull_meV_per_atom": 42, "cohesive_energy_eV_per_atom": 5.05, "band_gap_eV": 0.0, "states_at_fermi_level_per_eV_per_atom": 0.94, "unenhanced_sommerfeld_coefficient_mJ_per_K2_per_mol_of_atoms": 2.21, "density_g_per_cm3": 10.65, "volume_Å3_per_atom": 12.61, "magnetic_order": "ferromagnetic", "kind_of_order_is_decided_in_this_method": true, "net_moment_μB_per_formula_unit": 7.84, "dimensions_of_bonding": 3, "is_polar": false, "nearest_neighbours_Å": {"Co–Rh": 2.58, "Ni–Rh": 2.58}, "neighbours": {"Co1": "8 Rh (4 at 2.59 and 4 at 2.60 Å) and 4 Co at 2.66 Å [cuboctahedron]", "Co2": "8 Rh (4 at 2.58 and 4 at 2.59 Å) and 4 Ni at 2.67 Å [cuboctahedron]", "Co3": "8 Rh at 2.59 Å and 4 Co (2 at 2.66 and 2 at 2.67 Å) [cuboctahedron]", "Ni": "8 Rh (2 at 2.58 and 6 at 2.59 Å), 2 Ni at 2.65 Å and 2 Co at 2.67 Å [cuboctahedron]", "Rh1": "6 Co (4 at 2.59 and 2 at 2.60 Å), 2 Ni at 2.59 Å and 4 Rh at 2.66 Å [cuboctahedron]", "Rh2": "3 Ni (1 at 2.58 and 2 at 2.59 Å), 5 Co (1 at 2.58 and 4 at 2.59 Å) and 4 Rh at 2.66 Å [cuboctahedron]"}, "lowest_mixture_of_other_formulas": [{"formula": "Co7Rh6", "space_group": "R-3m", "share_of_atoms": 0.619, "formation_energy_eV_per_atom": -0.029, "structure_is_from": "our own calculations"}, {"formula": "Ni4Rh", "space_group": "I4/m", "share_of_atoms": 0.208, "formation_energy_eV_per_atom": -0.002, "structure_is_from": "Alexandria"}, {"formula": "Rh", "share_of_atoms": 0.173}], "energy_above_that_mixture_meV_per_atom": 42}, "structure": {"cell": {"a": 3.774, "b": 11.286, "c": 7.103}, "sites": [["Co", "2a", 0, 0, 0], ["Co", "2d", 0, 0, 0.5], ["Co", "4i", 0, 0.334, 0], ["Ni", "4j", 0, 0.3324, 0.5], ["Rh", "4l", 0, 0.5, 0.2509], ["Rh", "8n", 0, 0.1667, 0.2504]], "relaxed_in": "r²SCAN", "before_relaxation": {"source": "a calculated one from the Alexandria database", "space_group": "Cmmm", "cell": {"a": 3.762, "b": 11.266, "c": 7.258}, "sites": [["Co", "2a", 0, 0, 0], ["Co", "2d", 0, 0, 0.5], ["Co", "4i", 0, 0.3339, 0], ["Ni", "4j", 0, 0.3348, 0.5], ["Rh", "4l", 0, 0.5, 0.2487], ["Rh", "8n", 0, 0.1667, 0.2493]]}}, "run_times": {"relaxation_and_ground_state": ["The learned potential PET-OMat, first guess at the structure, which DFT may not use (12 atoms): 9 s on 4 vCPUs (AMD EPYC).", "r²SCAN single point, 2 runs (12 atoms): 24 s (72 k-points, spin-polarised) and 37 s (288 k-points, light settings) on 4 vCPUs (Intel Xeon).", "r²SCAN single point, 53 runs (spin-polarised): from 5 s (12 atoms, 288 k-points, light settings) to 77 s (24 atoms, 324 k-points) on 16 vCPUs, summing to 21 min.", "r²SCAN relaxation, 3 runs (spin-polarised, 6 steps): from 23 s (12 atoms, 240 k-points) to 80 s (24 atoms, 180 k-points) on 16 vCPUs (Intel Xeon), summing to 2.5 min.", "r²SCAN single point with band energies (12 atoms, 600 k-points, bands at 235 k-points, spin-polarised): 58 s on 16 vCPUs (Intel Xeon).", "Together these used 6.7 vCPU-hours."]}}